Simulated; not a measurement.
{"formula": "HfTaMn", "space_group": "Imma", "property": "magnetic ordering temperature, exchange couplings and magnons", "method": {"name": "r²SCAN linear response, with a classical Monte Carlo", "program": "The DFT code and UppASD 6.0.2"}, "notes": ["The spins are turned slightly, with all the electrons free to relax, and the energy is mapped on E = −Σ J e·e over pairs of unit vectors, so a positive J favours parallel spins.", "The model leaves out anisotropy, which can hold a collinear order against a small gain.", "The Curie–Weiss temperature is much rougher than an ordering temperature, and can have the wrong sign where couplings compete.", "A coupling's neighbours are the number of such pairs that an atom of its first site has, on average.", "The values leave out spin–orbit coupling.", "The remaining notes are on the crystal's structure and ground state.", "r²SCAN can give a metal moments that are too large, or that the real one lacks, and can choose the wrong order."], "caution": "Some of these results are doubtful; see the notes after them.", "values": {"curie_temperature_K": null, "mean_field_temperature_K": null, "curie_weiss_temperature_K": 281, "model_keeps_the_order": false, "magnon_bandwidth_meV": null, "mean_spins_by_hirshfeld_partitioning_μB": {"Mn": 1.94}, "chief_couplings": [{"pair": "Mn–Mn", "distance_Å": 2.66, "neighbours": 2, "J_meV": 5.5}, {"pair": "Mn–Mn", "distance_Å": 4.5, "neighbours": 4, "J_meV": 1.1}, {"pair": "Mn–Mn", "distance_Å": 5.23, "neighbours": 4, "J_meV": 3.8}, {"pair": "Mn–Mn", "distance_Å": 5.23, "neighbours": 4, "J_meV": -3.5}, {"pair": "Mn–Mn", "distance_Å": 5.32, "neighbours": 2, "J_meV": 10.1}, {"pair": "Mn–Mn", "distance_Å": 5.47, "neighbours": 2, "J_meV": 11.0}, {"pair": "Mn–Mn", "distance_Å": 6.08, "neighbours": 4, "J_meV": 3.0}, {"pair": "Mn–Mn", "distance_Å": 7.98, "neighbours": 2, "J_meV": -3.1}]}, "structure": {"cell": {"a": 5.321, "b": 5.465, "c": 7.144}, "sites": [["Hf", "4e", 0, 0.25, 0.6183], ["Ta", "4a", 0, 0, 0], ["Mn", "4c", 0.25, 0.25, 0.25]], "relaxed_in": "r²SCAN", "starting_structure": "a calculated one from the Alexandria database"}, "ground_state": {"method": "r²SCAN", "program": "dft", "energy_above_hull_meV_per_atom": 38, "magnetic_order": "ferromagnetic", "kind_of_order_is_decided_in_this_method": false}, "notes_on_the_results": {"notes": ["In this calculation it is a metal. The moments on Hf (0.61 μB) and Ta (0.67 μB) count as induced, and not as spins. Induced moments are by Hirshfeld's partitioning. The spins of Mn are given the atoms' own moments, by Hirshfeld's partitioning, since the DFT code's figure for the moment that turns with each is much smaller, or of the other sign. The magnons depend on that choice, and are rough.", "All of one atom's couplings add up to: Mn +72.6 meV. The model fades them out between 12 and 24 Å, and each sum is of the faded ones, though the chief couplings are given whole.", "Cooled in UppASD, the model ends in a spiral with a period of about 29 Å, 1.1 meV per spin below this order. That gain is 3.0% of the cooled state's energy. In that state the Mn–Mn pairs at 5.23 Å that are parallel in this order have a mean cosine of +0.71, and the Mn–Mn pairs at 8.91 Å that are parallel in this order have a mean cosine of 0.00.", "In a classical Monte Carlo (UppASD) the cooled state orders at 217 K, against 287 K in mean field. Since that state isn't the collinear order that was calculated, neither of its temperatures is given as a value. Couplings from small turns may not hold so far from the calculated order, so they suggest only that turning some spins would lower it.", "The response is on a k-mesh of 1,000 points, with a smearing of 0.1 eV.", "A metal's distant couplings converge slowly. In our test on 142 metals of up to 16 atoms, by the force theorem, a k-mesh 1.5 times as fine, with the couplings faded out by 36 Å, changed the mean-field temperature by a median 1%. It changed those stiffnesses and magnon speeds that we would give as values by a median 3%, and one in ten by over 14%, and it reversed the order's stability against small turns in 9 of the metals.", "The remaining notes are on the crystal's structure and ground state.", "The magnetic order is undecided, since the lowest states are too close to rank with confidence."]}, "run_times": {"this_property": ["r²SCAN single point (6 atoms, 5×5×5 k-mesh, spin-polarised, light settings): 6 s on 4 vCPUs (AMD EPYC).", "r²SCAN single point with exchange couplings (6 atoms, 10×10×10 k-mesh, spin-polarised): 8.1 min on 16 vCPUs (Intel Xeon).", "UppASD, classical Heisenberg Monte Carlo temperature scan with the model's ground state (2 spins and 1,124 couplings per cell, supercells of some thousands of spins): 8.6 min on 4 vCPUs (AMD EPYC).", "Together these used 2.7 vCPU-hours."]}}